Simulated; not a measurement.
{"formula": "Cd4MnTe4Se", "space_group": "I-4", "property": "effective masses", "method": {"name": "r²SCAN+rVV10 without spin–orbit coupling or phonons, as the bare bands' conductivity masses, averaged over each edge's carriers at 300 K", "program": "The DFT code and BoltzTraP2 26.3.1", "known_error": "We have no test on magnets, whose masses depend strongly on the functional."}, "notes": ["A carrier's mass is the harmonic mean over directions.", "The distance to the next band is the least at one k-point, among the states within 0.1 eV of the edge.", "Spin–orbit coupling on its heavy atoms can change the masses markedly.", "Spin–orbit coupling splits a degenerate valence top, and can make the holes' density-of-states mass lighter.", "The moments are held in their order, which a real crystal may have lost at 300 K. Another order, even of nearly the same energy, can halve or double a heavy mass.", "The remaining notes are on the crystal's structure and ground state.", "Without a U, the gap in r²SCAN+rVV10 of a compound with moments on an open d shell can be several times too narrow.", "With spin–orbit coupling a gap in r²SCAN+rVV10 is usually too narrow, so it needn't be nearer the real one than the gap without.", "r²SCAN+rVV10 can choose the wrong magnetic order, or give one to a crystal that really has none."], "caution": "The crystal's structure or ground state is in some doubt; see the notes after the results.", "values": {"electron_mass_mₑ": 0.16, "electron_density_of_states_mass_mₑ": 0.15, "effective_density_of_conduction_states_at_300_K_per_cm3": 1.4e+18, "distance_to_the_next_conduction_band_of_its_spin_eV": 0.76, "hole_mass_mₑ": 0.98, "hole_masses_by_direction_mₑ": {"in the ab plane": 1.1, "along c": 0.81}, "hole_density_of_states_mass_mₑ": 2.4, "effective_density_of_valence_states_at_300_K_per_cm3": 9.3e+19, "distance_to_the_next_valence_band_of_its_spin_eV": 0.0}, "structure": {"cell": {"a": 10.093, "c": 6.394}, "sites": [["Cd", "8g", 0.096, 0.3057, 0.4856], ["Mn", "2a", 0, 0, 0], ["Te", "8g", 0.0968, 0.8014, 0.758], ["Se", "2c", 0, 0.5, 0.25]], "relaxed_in": "r²SCAN+rVV10", "starting_structure": "a calculated one, made by putting other elements into a structure from the Materials Project or the Crystallography Open Database and relaxing it with the learned potential PET-OMat"}, "ground_state": {"method": "r²SCAN+rVV10", "program": "dft", "energy_above_hull_meV_per_atom": 41, "magnetic_order": "antiferromagnetic"}, "notes_on_the_results": {"notes": ["Two bands of one spin meet at the valence top, to within 5 meV.", "The magnetic cell is twice as large as the crystal's primitive cell. That folds the bands, so the next band can be the same one, brought from another wavevector.", "The remaining notes are on the crystal's structure and ground state.", "The ground state's band edges weren't searched for again with spin–orbit coupling, so its gap with that may be too wide."]}, "run_times": {"this_property": ["r²SCAN+rVV10 single point with band energies, 6 runs (20 atoms, 80 k-points, spin-polarised): from 40 s (bands at 18 k-points) to 26 min (bands at 259 k-points) on 16 vCPUs (Intel Xeon), summing to 61 min.", "BoltzTraP2, band interpolation and Boltzmann transport (20 atoms, 8 bands, 616 irreducible k-points): 7 s on 4 vCPUs (AMD EPYC).", "Together these used 16 vCPU-hours."]}}